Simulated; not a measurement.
{"formula": "Ca5Ge2Sb", "space_group": "I4/mcm", "property": "magnetic ground state among collinear orders", "method": {"name": "r²SCAN", "program": "dft", "known_error": "On insulators without a U in our tests, it told rightly whether a magnet has a net moment or is an antiferromagnet in 124 of 135, missed measured ordered moments by 0.4 μB on average, and gave an order to 9 of 22 that really have none. Its competing phases and elements may have used any of our builds. Put on one zero, their energies agreed within 0.13 meV per atom in nine of ten, but about one magnetic run in fifty ended in another state."}, "notes": ["The moments are spins alone, and a site's is that within a sphere whose radius is about 0.4 of its atom's shortest bond.", "A label such as Ca2 counts that element's sites, in the structure's order.", "The values leave out spin–orbit coupling."], "caution": "Some of these results are doubtful; see the notes after them.", "structure": {"cell": {"a": 7.821, "c": 14.709}, "sites": [["Ca", "4c", 0, 0, 0], ["Ca", "16l", 0.1686, 0.6686, 0.1399], ["Ge", "8h", 0.3799, 0.8799, 0], ["Sb", "4a", 0, 0, 0.25]], "relaxed_in": "r²SCAN", "starting_structure": "a calculated one from the Alexandria database"}, "values": {"magnetic_order": "antiferromagnetic", "kind_of_order_is_decided_in_this_method": true, "net_moment_μB_per_formula_unit": 0.0, "site_moments_μB": {"Ca2": [0.05, -0.05, 0.04, -0.04], "Sb": [0.02, -0.02]}, "list_of_orders": [{"order": "the ground state's order (spins opposed in half of the Ca2–Ca2 pairs at 3.71 Å, none at 3.73 Å and half of the other Ca2–Ca2 pairs at 4.12 Å)", "energy_meV_per_magnetic_atom": -6.7}, {"order": "spins opposed in none of the Ca2–Ca2 pairs at 3.71 Å, none at 3.73 Å and all of the other Ca2–Ca2 pairs at 4.12 Å", "energy_meV_per_magnetic_atom": -4.3}, {"order": "spins opposed in all of the Ca2–Ca2 pairs at 3.71 Å, none at 3.73 Å and all of the other Ca2–Ca2 pairs at 4.12 Å", "energy_meV_per_magnetic_atom": -3.7}, {"order": "parallel spins", "energy_meV_per_magnetic_atom": 0}]}, "ground_state": {"method": "r²SCAN", "program": "dft", "energy_above_hull_meV_per_atom": 0}, "notes_on_the_results": {"notes": ["By their coarse meshes of k-points, the list's energies can be several meV off.", "Spins are opposed in half of the Ca2–Ca2 pairs at 3.71 Å and in none at 3.73 Å. Each spin is spread over several atoms or lies between them. The spin density's absolute value adds up to 0.87 μB per formula unit, and the moments within atomic spheres, without their signs, to 0.20. The state that counts as parallel spins has a net moment of 0.98 μB per formula unit.", "This is the lowest state found from 15 collinear starts. The list's distances and energies, per magnetic atom, are from rougher runs with fewer k-points, on the structure relaxed from parallel spins. With the full k-points, and relaxed only where that promised a gain, this state lies 6.7 meV per magnetic atom below parallel spins. Relaxing this order promised next to no gain, so its structure is the one to which the parallel start relaxed. Most of the moment lies outside the spheres of the atoms that count as magnetic, so these energies aren't couplings between those atoms' spins. The list leaves out the starts that lost their opposed spins, or that were compared only on other k-points. In the list, the state at 0 is a metal. The atoms that count as magnetic here are 4/5 of the Ca."]}}